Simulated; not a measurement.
{"formula": "Ba2Pd4SnBi3", "space_group": "P-4m2", "property": "relaxed structure and formation energy", "method": {"name": "r²SCAN+rVV10", "program": "dft"}, "notes": ["A learned potential took the relaxation's first steps, and DFT finished it. No distortion of lower symmetry was looked for, except any that an order of spins or orbitals brings, so the crystal may be unstable against one.", "The values with spin–orbit coupling rest on a further run, with no atom moved. All the others leave it out. In our tests on four compounds of Pb, formation energies lay 0.12 eV per atom below measured enthalpies on average without the coupling, and 0.03 below with it.", "The hull is built from a list of measured and predicted phases of these elements, in the same method. Most of those were relaxed by a learned potential and then loosely by DFT, which in a few left the potential's cell as it was.", "In our tests the cohesive energies of 22 transition metals missed by 0.4 eV per atom on average, and a compound carries its elements' errors in proportion.", "Without spin–orbit coupling, which lowers free atoms of Tl, Pb, Bi and Po, the cohesive energy is too high.", "The states at the Fermi level are averaged over about 0.1 eV.", "A label such as Pd1 counts that element's sites, in the structure's order.", "Our list of phases has no other structure of this formula, so none was compared."], "structure": {"cell": {"a": 4.832, "c": 10.932}, "sites": [["Ba", "2g", 0, 0.5, 0.2438], ["Pd", "1a", 0, 0, 0], ["Pd", "1b", 0.5, 0.5, 0], ["Pd", "2g", 0, 0.5, 0.6223], ["Sn", "1c", 0.5, 0.5, 0.5], ["Bi", "1d", 0, 0, 0.5], ["Bi", "2g", 0, 0.5, 0.8759]], "relaxed_in": "r²SCAN+rVV10", "before_relaxation": {"source": "a calculated one from the Alexandria database", "space_group": "P-4m2", "cell": {"a": 4.9, "c": 11.092}, "sites": [["Ba", "2g", 0, 0.5, 0.2423], ["Pd", "1a", 0, 0, 0], ["Pd", "1b", 0.5, 0.5, 0], ["Pd", "2g", 0, 0.5, 0.6229], ["Sn", "1c", 0.5, 0.5, 0.5], ["Bi", "1d", 0, 0, 0.5], ["Bi", "2g", 0, 0.5, 0.8761]]}}, "values": {"formation_energy_eV_per_atom": -0.712, "energy_above_hull_meV_per_atom": 29, "cohesive_energy_eV_per_atom": 4.05, "band_gap_eV": 0.0, "states_at_fermi_level_per_eV_per_atom": 0.53, "unenhanced_sommerfeld_coefficient_mJ_per_K2_per_mol_of_atoms": 1.24, "density_g_per_cm3": 9.41, "volume_Å3_per_atom": 25.52, "magnetic_order": "none", "formation_energy_with_spin_orbit_eV_per_atom": -0.682, "band_gap_with_spin_orbit_eV": 0.0, "states_at_fermi_level_with_spin_orbit_per_eV_per_atom": 0.53, "dimensions_of_bonding": 3, "is_polar": false, "nearest_neighbours_Å": {"Pd–Bi": 2.76, "Pd–Sn": 2.76, "Ba–Pd": 3.6}, "neighbours": {"Ba": "8 Pd (4 at 3.60 and 4 at 3.72 Å), 6 Bi (4 at 3.66 and 2 at 3.70 Å) and 2 Sn at 3.70 Å [1 more Bi at 4.02 Å]", "Pd1 and Pd2": "4 Bi at 2.77 Å, 4 Pd at 3.42 Å and 4 Ba at 3.60 Å", "Pd3": "2 Sn at 2.76 Å, 3 Bi (2 at 2.76 and 1 at 2.77 Å) and 4 Ba at 3.72 Å", "Sn": "4 Pd at 2.76 Å, 4 Bi at 3.42 Å and 4 Ba at 3.70 Å", "Bi1": "4 Pd at 2.76 Å, 4 Sn at 3.42 Å and 4 Ba at 3.70 Å", "Bi2": "5 Pd at 2.77 Å and 4 Ba at 3.66 Å [1 more Ba at 4.02 Å]"}, "lowest_mixture_of_other_formulas": [{"formula": "BaPd2Bi2", "space_group": "P2_1/m", "share_of_atoms": 0.458, "formation_energy_eV_per_atom": -0.706, "structure_is_from": "the Materials Project"}, {"formula": "Pd2Sn", "space_group": "Pnma", "share_of_atoms": 0.3, "formation_energy_eV_per_atom": -0.557, "structure_is_from": "the Materials Project"}, {"formula": "Ba11Bi10", "space_group": "Immm", "share_of_atoms": 0.175, "formation_energy_eV_per_atom": -1.142, "structure_is_by_analogy": true}, {"formula": "BaPdBi2", "space_group": "Cmcm", "share_of_atoms": 0.067, "formation_energy_eV_per_atom": -0.762, "structure_is_by_analogy": true}], "energy_above_that_mixture_meV_per_atom": 29}, "notes_on_the_results": {"notes": ["The formation energy is relative to bcc Ba, fcc Pd (ferromagnetic in r²SCAN+rVV10, unlike the real metal; the moments lower that metal by about 10 meV per Pd atom), grey Sn and rhombohedral Bi.", "No lower state came from starting with parallel or opposed spins."], "on_the_method": {"known_error": "On compounds with a large volume per atom in our tests, it missed measured formation enthalpies by 0.06 eV per atom and volumes by 1.7% on average. Its competing phases and elements may have used any of our builds. Put on one zero, their energies agreed within 0.13 meV per atom in nine of ten, but about one magnetic run in fifty ended in another state."}}, "run_times": {"relaxation_and_ground_state": ["The learned potential PET-MAD, first guess at the structure, which DFT may not use (10 atoms): 10 s on 4 vCPUs (Intel Xeon).", "r²SCAN+rVV10 single point, 8 runs (10 atoms): from 12 s (75 k-points, spin-polarised) to 26 s (384 k-points) on 4 vCPUs (AMD EPYC), summing to 2.2 min.", "r²SCAN+rVV10 single point, 2 runs (20 atoms, spin-polarised, light settings): 17 s (75 k-points) and 18 s (64 k-points) on 16 vCPUs (AMD EPYC).", "r²SCAN+rVV10 relaxation (10 atoms, 144 k-points, 4 steps): 12 s on 16 vCPUs (AMD EPYC).", "r²SCAN+rVV10 single point with band energies (10 atoms, 192 k-points, bands at 101 k-points): 11 s on 16 vCPUs (AMD EPYC).", "r²SCAN+rVV10 single point with density of states (10 atoms, 72 k-points, 576-point k-mesh for the density of states): 14 s on 16 vCPUs (AMD EPYC).", "r²SCAN+rVV10+SOC single point with density of states (10 atoms, 72 k-points, 576-point k-mesh for the density of states): 37 s on 16 vCPUs (AMD EPYC).", "Together these used 39 vCPU-minutes."]}}